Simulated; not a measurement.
{"formula": "Ca2Mg(PO4)2·2H2O", "space_group": "P-1", "property": "relaxed structure and formation energy", "method": {"name": "r²SCAN", "program": "dft", "known_error": "On oxides and halides in our tests, it missed measured formation enthalpies by 0.07 eV per atom and volumes by 1% on average. Its competing phases and elements may have used one too. Put on one zero, their energies agreed within 0.13 meV per atom in nine of ten, but about one magnetic run in fifty ended in another state."}, "notes": ["The hull is built from a list of measured and predicted phases of these elements, in the same method. Most of those were relaxed by a learned potential and then loosely by DFT, which in a few left the potential's cell as it was.", "The formation energy leaves out zero-point energy, which matters with so much hydrogen.", "A label such as H1 counts that element's sites, in the structure's order.", "Our list of phases has no other structure of this formula, so none was compared.", "The gap in r²SCAN is typically 20 to 30% too narrow, by our tests."], "values": {"formation_energy_eV_per_atom": -2.438, "energy_above_hull_meV_per_atom": 0, "cohesive_energy_eV_per_atom": 5.09, "band_gap_eV": 6.35, "gap_is_direct": false, "least_direct_gap_eV": 6.48, "density_g_per_cm3": 2.97, "volume_Å3_per_atom": 9.72, "magnetic_order": "none", "dimensions_of_bonding": 3, "is_polar": false, "nearest_neighbours_Å": {"H–O": 0.99, "P–O": 1.52, "Mg–O": 2.0, "Ca–O": 2.36}, "neighbours": {"Ca": "8 O at 2.36 to 2.67 Å", "Mg": "6 O (2 at 2.00, 2 at 2.11 and 2 at 2.14 Å) [MgO₆ octahedron, angles 86 to 94°]", "H1 and H2": "1 O at 0.99 to 1.00 Å, facing 1 O at 1.56 to 1.61 Å (O–H···O 171°)", "P": "4 O (1 at 1.52, 1 at 1.55 and 2 at 1.56 Å)", "O1": "2 H at 0.99 and 1.00 Å (108° apart), 1 Mg at 2.00 Å and 1 Ca at 2.39 Å", "O2 and O5": "1 P at 1.56 Å, 1 Mg at 2.11 to 2.14 Å and 2 Ca at 2.51 to 2.67 Å", "O3": "1 P at 1.55 Å and 1 Ca at 2.36 Å", "O4": "1 P at 1.52 Å and 2 Ca at 2.40 and 2.47 Å"}, "shortest_distances_of_other_pairs_Å": {"Ca–Mg": 3.49, "Ca–Ca": 3.83}, "lowest_mixture_of_other_formulas": [{"formula": "Ca5(PO4)3(OH)", "space_group": "P6_3", "share_of_atoms": 0.463, "formation_energy_eV_per_atom": -3.052, "structure_is_from": "the Materials Project"}, {"formula": "Mg3(PO4)2·8H2O", "space_group": "C2/c", "share_of_atoms": 0.312, "formation_energy_eV_per_atom": -1.695, "structure_is_from": "the Materials Project"}, {"formula": "Mg2P2O7·2H2O", "space_group": "P2_1/c", "share_of_atoms": 0.143, "formation_energy_eV_per_atom": -2.178, "structure_is_from": "the Materials Project"}, {"formula": "Mg5(HPO4)2(PO4)2·4H2O", "space_group": "C2/c", "share_of_atoms": 0.082, "formation_energy_eV_per_atom": -2.15, "structure_is_by_analogy": true}], "energy_above_that_mixture_meV_per_atom": -8}, "measured": ["Measured at an unlisted temperature: a = 5.441 Å, b = 5.734 Å, c = 6.780 Å, α = 107.28°, β = 97.29° and γ = 108.56° (Brotherton et al., Australian Journal of Chemistry, 1974; COD 9009927). The relaxed volume is 0.5% smaller. In the measured cell, the relaxed fractional coordinates put every atom but H within 0.04 Å of its measured place, and every H within 0.34 Å. A measured place of H is often rough, above all where it was found with X-rays, which hardly see H and put it too near the atom that it is bonded to.", "Measured: density 2.955 g/cm³ (collinsite, single crystal, calculated from X-ray cell).", "Measured: density 2.99 g/cm³ (collinsite, single crystal, measured specific gravity, may contain some Fe).", "Measured: volume 9.77 Å³/atom (diffraction)."], "structure": {"cell": {"a": 5.438, "b": 5.718, "c": 6.779, "alpha": 107.44, "beta": 97.22, "gamma": 108.65}, "sites": [["Ca", "2i", 0.3479, 0.6987, 0.2391], ["Mg", "1a", 0, 0, 0], ["H", "2i", 0.0803, 0.1698, 0.6831], ["H", "2i", 0.1457, 0.1231, 0.3974], ["P", "2i", 0.3359, 0.6658, 0.7559], ["O", "2i", 0.0686, 0.9497, 0.2779], ["O", "2i", 0.1063, 0.666, 0.8719], ["O", "2i", 0.2799, 0.3769, 0.6144], ["O", "2i", 0.3655, 0.8425, 0.6244], ["O", "2i", 0.4038, 0.2543, 0.0713]], "relaxed_in": "r²SCAN", "before_relaxation": {"source": "a measured one from the Crystallography Open Database", "space_group": "P-1", "cell": {"a": 5.441, "b": 5.734, "c": 6.78, "alpha": 107.28, "beta": 97.29, "gamma": 108.56}, "sites": [["Ca", "2i", 0.3456, 0.6969, 0.241], ["Mg", "1a", 0, 0, 0], ["H", "2i", 0.11, 0.23, 0.72], ["H", "2i", 0.15, 0.12, 0.39], ["P", "2i", 0.3367, 0.6664, 0.7564], ["O", "2i", 0.0685, 0.9489, 0.2776], ["O", "2i", 0.1095, 0.6681, 0.8724], ["O", "2i", 0.2788, 0.3815, 0.6136], ["O", "2i", 0.3666, 0.8453, 0.626], ["O", "2i", 0.4028, 0.2549, 0.072]]}}, "notes_on_the_results": {"notes": ["DFT reaches this structure both by itself and after a learned potential has taken the relaxation's first steps. No distortion of lower symmetry was looked for, except any that an order of spins or orbitals brings, so the crystal may be unstable against one.", "Through its 8 O, Ca shares edges with 3 Ca, 2 Mg and 2 P, and corners with 1 Mg and 3 P. Through its 6 O, Mg shares edges with 4 Ca, and corners with 2 Ca and 4 P. Through its 4 O, P shares edges with 2 Ca, and corners with 3 Ca and 2 Mg.", "The formation energy is relative to fcc Ca, hcp Mg, H₂ molecules, black P (measured enthalpies usually start from red P or else from white P, which lies higher) and O₂ molecules.", "The relaxed crystal is itself among the listed phases, one from the Materials Project, and the Materials Project or the COD lists a sample in its space group.", "No moments survive from a start with parallel spins.", "The band gap is indirect, from the zone-boundary point k = (0, 0.5, −0.5) to Γ. The least direct gap lies at Γ. Here k is in the reciprocal axes of the conventional cell."]}, "run_times": {"relaxation_and_ground_state": ["r²SCAN single point, 3 runs (19 atoms): from 7 s (60 k-points, spin-polarised) to 12 s (210 k-points) on 16 vCPUs (AMD EPYC), summing to 28 s.", "r²SCAN relaxation, 2 runs (19 atoms): 8 s (60 k-points, 6 steps) and 8 s (36 k-points, 7 steps) on 16 vCPUs (AMD EPYC).", "r²SCAN single point with band energies, 2 runs (19 atoms, 60 k-points): 6 s (bands at 29 k-points) and 13 s (bands at 196 k-points) on 16 vCPUs (AMD EPYC).", "r²SCAN single point with band energies (19 atoms, 60 k-points, bands at 15 k-points): 15 s on 4 vCPUs (AMD EPYC).", "Together these used 18 vCPU-minutes."]}}